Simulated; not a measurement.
{"formula": "LiBaGaN2", "space_group": "C2/m", "property": "Bader charges", "method": {"name": "r²SCAN, with Bader's analysis of the density", "program": "our DFT code", "known_error": "In our tests on over 100 crystals, our DFT code's and VASP's mean charges of an element differed by 0.01 e in the median, and by about 0.3 e at most, in perchlorates, where our DFT code's match a calculation with all the electrons."}, "notes": ["Sites are numbered by element in the order of the structure's list, and are given only where an element's atoms differ by 0.05 e or more.", "A Bader charge is not an oxidation state: in a salt it's usually smaller, and in an alloy it also counts how the atoms share the space.", "Our own script averages the atoms' charges, and gives any maximum of the density on a bond between two like atoms of a non-metal or metalloid to those atoms.", "The remaining notes are on the crystal's structure and ground state.", "The gap in r²SCAN is typically 20 to 30% too narrow, by our tests."], "values": {"mean_charges_e": {"Li": 0.85, "Ba": 1.34, "Ga": 1.41, "N": -1.8}, "charges_of_unlike_sites_e": {"N1": -1.75, "N2": -1.85}, "mean_basin_volumes_Å3": {"Li": 2.8, "Ba": 24.6, "Ga": 10.7, "N": 16.7}}, "structure": {"cell": {"a": 10.931, "b": 3.463, "c": 7.66, "beta": 99.41}, "sites": [["Li", "4i", 0.1841, 0, 0.0461], ["Ba", "4i", 0.1567, 0, 0.6644], ["Ga", "4i", 0.4451, 0, 0.8343], ["N", "4i", 0.1189, 0, 0.2908], ["N", "4i", 0.3779, 0, 0.0703]], "relaxed_in": "r²SCAN", "starting_structure": "a calculated one from the Alexandria database"}, "ground_state": {"method": "r²SCAN", "program": "our DFT code", "energy_above_hull_meV_per_atom": 53, "magnetic_order": "none"}, "run_times": {"this_property": ["Our DFT code, r²SCAN single point with Bader charges (10 atoms, 324 k-points): 29 s on 4 vCPUs (Intel Xeon)."]}}